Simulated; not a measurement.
{"formula": "BiF4", "space_group": "I4_1/amd", "property": "band gap", "method": {"name": "HSE06, without phonons or spin–orbit coupling, but for the values that name the coupling", "program": "dft", "known_error": "In our tests HSE06 closed several narrow gaps, of up to 0.3 eV, and an optical one of 0.75 eV. A zero can also be false where the real crystal has a lower symmetry."}, "notes": ["The calculation keeps the crystal's symmetry, so it could miss a gap that needs orbitals or charges to order, or atoms to pair."], "caution": "The crystal's structure or ground state is in some doubt; see the notes after the results.", "values": {"band_gap_eV": 0.0, "band_gap_with_spin_orbit_eV": 0.0}, "structure": {"origin_choice": 2, "cell": {"a": 6.933, "c": 5.93}, "sites": [["Bi", "4a", 0, 0.75, 0.125], ["F", "16h", 0, 0.0592, 0.1904]], "relaxed_in": "r²SCAN", "starting_structure": "a calculated one from the Alexandria database"}, "ground_state": {"method": "r²SCAN", "program": "dft", "energy_above_hull_meV_per_atom": 64, "band_gap_eV": 0.0, "band_gap_with_spin_orbit_eV": 0.0, "magnetic_order": "none"}, "notes_on_the_results": {"notes": ["The valence and conduction bands overlap, by at least 0.23 eV.", "When HSE06 is made self-consistent with spin–orbit coupling, any gap is still under 0.05 eV.", "The remaining notes are on the crystal's structure and ground state.", "Learned potentials relaxed some other structures of this formula and put them higher, and DFT didn't calculate them, so one may still be lower.", "The ground state's bands, in r²SCAN, touch or overlap only slightly, and that functional can close a real gap."]}, "run_times": {"this_property": ["HSE06 single point with band energies (10 atoms, 5×5×5 k-mesh, bands at 12 k-points): 15 s on 16 vCPUs (AMD EPYC).", "HSE06+SOC single point with band energies (10 atoms, 5×5×5 k-mesh, bands at 3 k-points): 1.8 min on 16 vCPUs (AMD EPYC).", "Together these used 33 vCPU-minutes."]}}